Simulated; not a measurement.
{"formula": "KV6O11", "space_group": "P2_1", "property": "effective masses", "method": {"name": "r²SCAN+U without spin–orbit coupling or phonons, as the bare bands' conductivity masses, averaged over each edge's carriers at 300 K", "program": "The DFT code and BoltzTraP2 26.3.1"}, "notes": ["A carrier's mass is the harmonic mean over directions.", "The distance to the next band is the least at one k-point, among the states within 0.1 eV of the edge.", "A density-of-states mass is that of one band with both spins which would hold as many carriers.", "The moments are held in their order, which a real crystal may have lost at 300 K. Another order, even of nearly the same energy, can halve or double a heavy mass.", "These masses can depend strongly on the U, and with the same U two codes differed by a quarter in one of our tests. Real carriers in such a crystal may hop as small polarons, which are left out.", "Coordinates of k are in the reciprocal axes of the conventional cell.", "The remaining notes are on the crystal's structure and ground state.", "In our tests on oxides, the gap in r²SCAN with a U missed measured ones by 0.5 eV on average, and was about as often too wide as too narrow.", "r²SCAN+U can choose the wrong magnetic order, or give one to a crystal that really has none.", "With a U, an order of the d orbitals can distort a crystal far more than it really does."], "caution": "Some of these results are doubtful; see the notes after them.", "values": {"electron_mass_mₑ": 6.8, "electron_masses_by_direction_mₑ": {"along b": 4.9, "at 5° from a": 6.3, "at 5° from the normal to the ab plane": 12}, "electron_density_of_states_mass_mₑ": 3.1, "effective_density_of_conduction_states_at_300_K_per_cm3": 1.4e+20, "conduction_bottom_at": "zone-boundary point k = (0.5, 0, −0.5)", "distance_to_the_next_conduction_band_of_its_spin_eV": 0.0, "distance_to_the_conduction_bottom_of_the_other_spin_eV": 0.78, "hole_mass_mₑ": 4.7, "hole_masses_by_direction_mₑ": {"at 14° from the normal to the bc plane": 3.0, "at 14° from c": 4.1, "along b": 14}, "hole_density_of_states_mass_mₑ": 3.7, "effective_density_of_valence_states_at_300_K_per_cm3": 1.8e+20, "valence_top_at": "near k = (0.29, 0, 0.35)", "distance_to_the_next_valence_band_of_its_spin_eV": 0.0, "distance_to_the_valence_top_of_the_other_spin_eV": 2.19}, "structure": {"cell": {"a": 5.724, "b": 13.165, "c": 5.804, "beta": 119.03}, "sites": [["K", "2a", 0.1682, 0, 0.3344], ["V", "2a", 0.0032, 0.2503, 0.4933], ["V", "2a", 0.0072, 0.7521, 0.0138], ["V", "2a", 0.167, 0.5018, 0.3343], ["V", "2a", 0.486, 0.2505, 0.4914], ["V", "2a", 0.4979, 0.6056, 0.9962], ["V", "2a", 0.4981, 0.8977, 0.9989], ["O", "2a", 0.1509, 0.673, 0.8322], ["O", "2a", 0.1619, 0.3259, 0.8343], ["O", "2a", 0.1624, 0.3399, 0.3161], ["O", "2a", 0.1697, 0.6632, 0.3304], ["O", "2a", 0.1997, 0.0003, 0.8559], ["O", "2a", 0.3225, 0.1733, 0.169], ["O", "2a", 0.325, 0.8262, 0.6435], ["O", "2a", 0.3323, 0.8258, 0.1691], ["O", "2a", 0.3338, 0.172, 0.6564], ["O", "2a", 0.3377, 0.4991, 0.6749], ["O", "2a", 0.3439, 0.5001, 0.1431]], "relaxed_in": "r²SCAN+U (U = 1 eV on V)", "starting_structure": "a calculated one from the Materials Project"}, "ground_state": {"method": "r²SCAN+U", "program": "dft", "energy_above_hull_meV_per_atom": 10, "magnetic_order": "ferromagnetic"}, "notes_on_the_results": {"notes": ["HSE06 puts the valence top at zone-boundary point k = (0.5, 0, 0), so the holes' masses may differ from these.", "The gap of these bands, 0.42 eV, is well under HSE06's, 1.58, but HSE06 can overstate the gaps of such compounds, so either may be the nearer.", "The real crystal may be a metal, without these band edges.", "The remaining notes are on the crystal's structure and ground state.", "The crystal's structure is within 0.1 Å of space group Cmc2_1.", "The crystal's relaxation began in space group P6_3/mmc with 36 atoms in the primitive cell, and didn't keep that symmetry."], "on_the_method": {"known_error": "We have no test on magnets or on bands as narrow as its electrons' and holes', whose masses depend strongly on the functional and the U, and whose real carriers often hop as small polarons."}}, "run_times": {"this_property": ["r²SCAN+U single point with band energies, 6 runs (36 atoms, 144 k-points, spin-polarised): from 66 s (bands at 1 k-point) to 5.7 min (bands at 320 k-points) on 16 vCPUs (AMD EPYC), summing to 19 min.", "BoltzTraP2, band interpolation and Boltzmann transport (36 atoms, 18 bands, 344 irreducible k-points): 9 s on 4 vCPUs (Intel Xeon).", "Together these used 5.1 vCPU-hours."]}}